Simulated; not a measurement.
{"formula": "La2IrAuC", "space_group": "P4/mmm", "property": "optical response and colour of a metal", "method": {"name": "r²SCAN", "program": "dft", "known_error": "In our tests on 21 metals, its reflectance near 633 nm missed the measured one by 4 percentage points in the median, but by 19 to 28 in copper, TiN and AuAl₂, and in an earlier test by 38 in VN."}, "notes": ["The spectrum is that of independent particles, without local fields or spin–orbit coupling. The free electrons' damping isn't calculated, but taken as 0.1 eV. The transitions between bands are smeared by 0.1 eV, and their lifetimes, which would smooth peaks and dips, are left out.", "A reflectance is a flat surface's at normal incidence, and the colour is that of its mirror reflection in daylight. They and ε are means over polarisations. The film is free-standing and has that mean ε, and the sunlight is AM1.5G. The sphere is far smaller than the wavelength, and a value for a range is a mean over photon energy.", "r²SCAN puts the filled d bands of Au too high, so any transitions from them begin too low, in a true metal by some tenths of an eV. r²SCAN misplaces the f levels of La, so the transitions from or to them are unreliable.", "The lowest plasmon is taken as the first energy at which ε₁ rises through zero with an ε₂ under 2, or under 5 if that zero is sharp. The strongest peak of energy loss can lie far higher. Over 8 eV ε₁ often grazes zero, so the plasmon can be many eV wide, and another zero could have counted. Its energy hasn't been tested against measurement."], "values": {"unscreened_plasma_energy_of_free_electrons_eV": 4.54, "least_unscreened_plasma_energy_over_polarisations_eV": 4.27, "polarisation_of_plasmon_and_onset": "along c", "lowest_plasmon_eV": 8.25, "interband_onset_eV": null, "reflectance_percent": {"450 nm": 46, "550 nm": 47, "633 nm": 51, "650 nm": 52}, "permittivity_at_633_nm": {"ε1": -4.1, "ε2": 13}, "interband_ε2": {"0.5 eV": 27, "0.75 eV": 23, "1 eV": 17, "1.25 eV": 21, "1.5 eV": 20, "2 eV": 12, "3 eV": 7.3, "5 eV": 8.2}, "plasmonic_quality_−ε1/ε2_at_633_nm": 0.31, "colour_CIELAB": {"L*": 74, "a*": 2, "b*": 2, "C*": 3}, "sunlight_absorbed_by_an_opaque_piece_percent": 47, "daylight_through_a_10_nm_film_percent": 38, "width_of_hyperbolic_range_eV": 0.0, "absorption_of_a_small_sphere_in_water_um2_per_um3": {"400 to 700 nm": 23, "700 to 1350 nm": 7.5}, "mean_interband_ε2_from_800_to_2500_nm": 21}, "structure": {"cell": {"a": 5.382, "c": 3.853}, "sites": [["La", "2e", 0, 0.5, 0.5], ["Ir", "1a", 0, 0, 0], ["Au", "1c", 0.5, 0.5, 0], ["C", "1b", 0, 0, 0.5]], "relaxed_in": "r²SCAN", "starting_structure": "a calculated one from the Alexandria database"}, "ground_state": {"method": "r²SCAN", "program": "dft", "energy_above_hull_meV_per_atom": 0, "magnetic_order": "none"}, "notes_on_the_results": {"notes": ["The free electrons' plasma energy is 4.54 eV (4.3 across c and 5.0 along c). The plasmon is given for light polarised along c, where the crystal conducts best. That polarisation's ε₁ first rises through zero at 3.26 eV, but with an ε₂ of 4.8 that is too damped to count as a plasmon. With such a loss a zero counts only if its width is under a fifth of its energy, and this one's width is 1.31 eV. The lowest zero that is sharp, or has little loss, is the plasmon at 8.25 eV.", "Up to 8 eV, the mean ε₂ of the transitions between bands has local peaks of 22 at 1.4 eV and 8.9 at 4.7 eV. For light polarised along c, the ε₂ of the transitions between bands is already over 1 at 0.3 eV, the lowest energy that is looked at, so no onset is given. A clear window, in which it stays under 1 just above the plasmon, is looked for only where the plasmon lies under 5 eV.", "At 633 nm, by axis, ε is 0.72 + 10i across c and −14 + 19i along c. Depending on the polarisation, it reflects 42% across c and 70% along c, a contrast of 28 points.", "Between 0.5 and 5 eV, a small sphere of it in water absorbs with its most prominent peak at 3.04 eV, where its cross-section for each volume is 39 μm² per μm³ and ε is −1.9 + 4.9i for the polarisation that absorbs most. By 5 eV that cross-section has risen further, to 50. The sphere's plasmon needs ε₁ near −3.5 and a small ε₂.", "From 1.66 eV to 3.25 eV, ε₁ is negative for one polarisation and positive for another, and that is the widest of several such stretches. But to count as hyperbolic it has to be larger in size than ε₂ in both, and no such range is 0.05 eV wide. Within that stretch it comes nearest at 2.28 eV, where ε is 2.9 + 10i across c and −8.4 + 11i along c."]}, "run_times": {"this_property": ["r²SCAN single point with independent-particle optics (5 atoms, 504 k-points, 252-point k-mesh for the optics, 95 bands, k·p interpolation between the k-points): 60 s on 4 vCPUs (AMD EPYC)."]}}